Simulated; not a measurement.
{"formula": "EuAl2Te4", "space_group": "P4/nbm", "property": "refractive index and optical absorption", "method": {"name": "r²SCAN+rVV10 by independent particles, moved to HSE06's gap, without excitons, local fields, phonons or spin–orbit coupling", "program": "dft", "known_error": "In our test on PbTe, whose gap spin–orbit coupling nearly closes, this method falsely made it a solar cell of 28% efficiency."}, "notes": ["Spin–orbit coupling, which is left out, may change the gap and this spectrum.", "The onsets share the error of HSE06's gap. In our tests on three rock-salt chalcogenides of divalent europium, HSE06's gap was 1 to 1.5 eV narrower than the measured one, and we have no test on its other compounds.", "The remaining notes are on the crystal's structure and ground state.", "r²SCAN can make the volume of a compound of divalent Eu 5% too small.", "r²SCAN puts europium's filled 4f states too high, so the real gap may be much wider than r²SCAN's.", "The ground state's two gaps alone don't show whether spin–orbit coupling has inverted the bands.", "With spin–orbit coupling a gap in r²SCAN+rVV10 is usually too narrow, unless the bands are inverted, so it needn't be nearer the real one than the gap without.", "r²SCAN+rVV10 can choose the wrong magnetic order, or give one to a crystal that really has none."], "caution": "Some of these results are doubtful; see the notes after them.", "structure": {"origin_choice": 2, "cell": {"a": 8.188, "c": 6.713}, "sites": [["Eu", "2a", 0.25, 0.25, 0], ["Al", "2c", 0.75, 0.25, 0], ["Al", "2d", 0.75, 0.25, 0.5], ["Te", "8m", 0.0748, 0.9252, 0.2488]], "relaxed_in": "r²SCAN+rVV10", "starting_structure": "a guess, made by putting other elements into another crystal's structure, and relaxing or resizing it with learned potentials"}, "values": {"refractive_index_at_long_wavelengths": 2.49, "electronic_permittivity": 6.2, "refractive_index_at_589_nm": 2.65, "refractive_index_at_589_nm_by_polarisation": {"across c": 2.59, "along c": 2.77}, "birefringence_at_long_wavelengths": 0.15, "birefringence_at_589_nm": 0.176, "abbe_number": null, "onset_of_direct_absorption_at_1_per_μm_eV": 2.41, "onset_above_band_gap_eV": 0.6, "onset_of_direct_absorption_at_10_per_μm_eV": 4.56, "direct_absorption_at_589_nm_per_μm": 0.32, "efficiency_of_an_ideal_solar_cell_0.5_μm_thick_by_direct_absorption_percent": 13.2}, "ground_state": {"method": "r²SCAN+rVV10", "program": "dft", "energy_above_hull_meV_per_atom": 0, "magnetic_order": "ferromagnetic", "kind_of_order_is_decided_in_this_method": false}, "notes_on_the_results": {"notes": ["Spin–orbit coupling takes much of r²SCAN+rVV10's gap, so this spectrum, which lacks it, may be far from the real one.", "Every transition is moved up by 1.60 eV, which makes the least direct gap 1.96 eV, as in HSE06. The band gap in HSE06 is 1.81 eV, and without phonons nothing is absorbed between the two.", "The transition across r²SCAN+rVV10's least direct gap, at Γ, is weak: its Kane energy 2|p|²/m is 0.07 eV, as a mean over polarisations (0.04 across c and 0.12 along c). That is summed over the 14 transitions within about 0.03 eV of the lowest. The first transition at that point whose mean Kane energy is 1 eV or more lies 2.83 eV higher.", "Direct absorption that is under 1 per μm, but can still matter in a thick piece, begins at the least direct gap of 1.96 eV.", "Some polarisation reaches 1 per μm at 2.29 eV, and at 2.47 eV all of them do, a spread of 0.18 eV. By axis, it is first reached at 2.47 eV across c and 2.29 eV along c.", "Up to 9 eV, the mean ε₂, smoothed by 0.1 eV, has peaks of 0.84 at 2.8 eV and 16 at 6.2 eV.", "Light of 589 nm lies above the direct gap, so the index there is the real part of a complex one, which we haven't tested and which can change fast with the wavelength. The mean index rises by 0.1406 from 656 to 486 nm, for an Abbe number of 11.8, which doesn't count, since the crystal absorbs at or near those wavelengths.", "Sunlight (AM1.5G) offers 19.3 mA/cm² above the band gap of 1.81 eV, of which a film 500 nm thick on a mirror, with no reflection at its front, absorbs 9.6 by direct transitions. With only the radiative loss of a perfect absorber with that gap, a film's efficiency would be 13.2%. That is as uncertain as the absorption near the edge.", "The shift exceeds the gap that it corrects, so the strength of the absorption near the edge is uncertain. Where that absorption is strong, the index is uncertain too, even at long wavelengths. In a magnet one shift for all transitions is crude, and those within an ion's own shell, which colour many such crystals, are missing. If p, d or f levels of Te form a band edge, spin–orbit coupling mixes them, which can brighten a weak or forbidden transition, though not one that parity forbids, and can shrink the spread between polarisations. r²SCAN+rVV10 misplaces the f levels of Eu, so the transitions from or to them are unreliable.", "The remaining notes are on the crystal's structure and ground state.", "The magnetic order is undecided, since the lowest states are too close to rank with confidence.", "The gap depends on the order: in r²SCAN+rVV10 and on the same k-points, another state, with opposed spins and no net moment, has a gap that is 0.06 eV wider."]}, "run_times": {"this_property": ["HSE06 single point with band energies (14 atoms, 3×3×3 k-mesh, bands at 6 k-points, spin-polarised): 57 s on 16 vCPUs (Intel Xeon).", "r²SCAN+rVV10 single point with independent-particle optics (14 atoms, 96 k-points, 48-point k-mesh for the optics, 196 bands, k·p interpolation between the k-points, spin-polarised): 32 s on 16 vCPUs (AMD EPYC).", "r²SCAN+rVV10 single point with independent-particle optics (14 atoms, 96 k-points, 1 k-point for the optics, 43 empty bands, spin-polarised): 61 s on 16 vCPUs (Intel Xeon).", "Together these used 40 vCPU-minutes."]}}